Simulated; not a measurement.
{"material": "HfO2 with Al on 12.5% of the cation sites and compensating vacancies on 3.12% of the O sites, as a (001) film at -2% biaxial strain", "series": ["HfO2 with 2n Al on cation sites and n anion vacancies, in a cell of 32 formula units, as a (001) film at -2% strain: the number n changes", "Fluorite oxides with 4 Al on cation sites and 2 anion vacancies, in a cell of 32 formula units, as a (001) film at -2% strain: the host changes", "HfO2 with 4 Al on cation sites and 2 anion vacancies, in a cell of 32 formula units, as a (001) film: the strain changes", "HfO2 with 4 X on cation sites and 2 anion vacancies, in a cell of 32 formula units, as a (001) film at -2% strain: the element X changes"], "method": "Plane-wave PAW DFT in our DFT code, with static nuclei, in a neutral periodic cell of 32 formula units, Hf28Al4O62. Structures were searched with the learned potential PET-MAD, which also proposed the steps, and relaxed on r²SCAN+rVV10's forces at the k-point (¼, ¼, ¼). Values in r²SCAN, PBEsol and LDA are each relaxed again in that functional, on its own lattice, and HSE06's are single points on the r²SCAN+rVV10 structures. Energies, gaps and charges are taken on four k-points that include Γ, after a search for lower electronic states, which also tries spin in the main method, and in the others if the gap is narrow. A gap is between the last filled and the first empty level there, a defect's included. The smooth cutoff is centred at 570 eV, or 510 eV in HSE06. The film is a bulk cell with no surfaces, whose plane is held at this strain from the same composition's stress-free polar phase (positive is tensile). It can stretch and shear out of that plane. The polar phase's long axis is a, its polar and spacer layers alternate along b, and its polar axis is c. Space groups are those of the pure oxides. Each phase was tested for a plateau by relaxing its atoms further, towards 0.001 eV/Å, and then its cell if they moved, and any fall of over 0.5 meV per formula unit was kept. The cations are in one fixed quasi-random arrangement. Coordinations are Hoppe's effective ones, with their weighted bond lengths. PET-MAD tried each compensating vacancy or guest anion on each site in turn, separately in each stress-free phase. With several such vacancies that reaches only a few of their arrangements, so a phase's lowest one may lie several to tens of meV per formula unit under the one that is given. The search for the tetragonal phase leans against forms in which Hf and Zr lose their eighth bond, and of two searches for a sevenfold phase, one that keeps it whole is preferred to one that half collapses. Each rival phase is clamped to the same plane, in the lowest of the orientations that fit it best. The polar phase has the film's named orientation, and is listed again in its own lowest one, which is the fair match for its rivals. Lattices are in the first one's axes. The orientations that are tried follow the pure phase's shape and symmetry, so with dopants or vacancies an untried one can lie lower. The other methods keep the main one's orientations, which needn't be their lowest, as the functionals differ in how far they favour a denser one. A phase that wasn't found may last in an orientation that fits less well. Two cells' levels are lined up by the mean electrostatic potential at their O atoms. There is no vibrational, surface or interface energy.", "known_errors": ["The checks against measurements give mean differences, for r²SCAN+rVV10 unless another method is named. Our marks were set beforehand. A value's is in brackets, and changes between compositions or stresses have to be within 50% of their size, with 80% going the right way.", "The polar phase's lattice constants, against measured ones of HfO2 with Ce, Y or Zr and of ZrO2: 0.6% off on 16 values (mark 1%). This met our marks.", "The HSE06 gap, against a film of Hf0.5Zr0.5O2: 6% too high on 1 value (mark 10%). This met our marks.", "The tetragonal phase's energy over the monoclinic's at 0 K, against the heats of that change in hot HfO2 and ZrO2: 28% too high on 2 values (mark 30%); the change is 98% off. This missed our marks.", "Whether the dopants with which one lab found a high remanent polarisation (Y, La, Sr, Ba, Nd, Sm and Er) favour polar over monoclinic HfO2, at 6.25%, more than those with a low one (Al, Ga, In, Mg, Co and Ni): 42 of 42 pairs go the right way. This met our marks. The order within either group wasn't tested.", "Which way HfO2's phases move with more Y, Sr, Ba, Mg or Ce, against experiment: 5 of 6 go the right way. This met our marks. The wrong one is Mg's.", "Other dopants weren't checked, nor the effects of vacancies or strain.", "VASP's r²SCAN+rVV10 differs by 6% on 23 energies (of 36 meV per formula unit on average).", "In undoped crystals, on 33 energies (of 47 meV per formula unit on average), the differences from the RPA are 6% for r²SCAN+rVV10, 33% for r²SCAN, 13% for PBEsol, 35% for LDA and 50% for HSE06.", "A doped cell's stress-free phases are searched twice, the second time harder. So a lower form may remain.", "Another quasi-random arrangement of the dopants changed 84 energies between phases by 24% on average, and 28 meV per formula unit at most."], "doubts": ["Some of these results are doubtful; see the notes after them."], "energy_over_the_polar_phase_meV_per_formula_unit": {"monoclinic (P2₁/c)": {"r²SCAN+rVV10": -69.5, "r²SCAN": -73.7, "PBEsol": -78.1, "LDA": -74.0, "HSE06": -78.5, "methods_agree_on_the_sign": "yes"}, "antipolar orthorhombic (Pbca)": {"r²SCAN+rVV10": -26.4, "r²SCAN": -15.4, "PBEsol": -24.0, "LDA": -29.5, "HSE06": -16.3, "methods_agree_on_the_sign": "yes"}, "tetragonal (P4₂/nmc)": {"r²SCAN+rVV10": -55.7, "r²SCAN": -53.2, "PBEsol": -53.9, "LDA": -61.7, "HSE06": -72.4, "methods_agree_on_the_sign": "yes"}, "non-polar orthorhombic (Pbcn)": {"r²SCAN+rVV10": -22.1, "r²SCAN": -54.5, "PBEsol": -20.0, "HSE06": -85.2, "methods_agree_on_the_sign": "yes among these, but there is no value in LDA"}, "best-oriented polar": {"r²SCAN+rVV10": -10.8, "PBEsol": -10.6, "LDA": -13.0, "HSE06": -28.6, "methods_agree_on_the_sign": "yes among these, but there is no value in r²SCAN"}}, "lowest_of_these": {"r²SCAN+rVV10": "monoclinic", "r²SCAN": "monoclinic", "PBEsol": "monoclinic", "LDA": "monoclinic", "HSE06": "Pbcn"}, "changes": {"from": "HfO2 with Al on 12.5% of the cation sites and compensating vacancies on 3.12% of the O sites, as a (001) film at 0% biaxial strain", "the monoclinic (P2₁/c) phase's energy over that of the polar phase in the film's named orientation, in meV per formula unit": {"r²SCAN+rVV10": -19.8, "r²SCAN": -23.3, "PBEsol": -16.7, "LDA": -14.2, "HSE06": -21.1, "methods_agree_on_the_sign": "yes", "note": "In the other case a lower cell wasn't counted."}, "the antipolar orthorhombic (Pbca) phase's energy over that of the polar phase in the film's named orientation, in meV per formula unit": {"r²SCAN+rVV10": -31.8, "r²SCAN": -35.0, "PBEsol": -28.8, "LDA": -25.6, "HSE06": -33.8, "methods_agree_on_the_sign": "yes", "note": "In the other case a lower cell wasn't counted."}, "the tetragonal (P4₂/nmc) phase's energy over that of the polar phase in the film's named orientation, in meV per formula unit": {"r²SCAN+rVV10": -14.6, "r²SCAN": -13.2, "PBEsol": -13.8, "LDA": -16.4, "HSE06": -26.6, "methods_agree_on_the_sign": "yes", "note": "In the other case the tetragonal cell has lost many of its eighth bonds, and a lower cell wasn't counted."}, "the non-polar orthorhombic (Pbcn) phase's energy over that of the polar phase in the film's named orientation, in meV per formula unit": {"r²SCAN+rVV10": -57.4, "r²SCAN": -61.7, "PBEsol": -52.5, "HSE06": -59.5, "methods_agree_on_the_sign": "yes among these, but there is no value in LDA", "note": "In the other case a lower cell wasn't counted. Its record lists a further doubt on this."}, "the best-oriented polar phase's energy over that of the polar phase in the film's named orientation, in meV per formula unit": {"r²SCAN+rVV10": -10.8, "PBEsol": -10.6, "LDA": -13.0, "HSE06": -28.6, "methods_agree_on_the_sign": "yes among these, but there is no value in r²SCAN", "note": "In the other case a lower cell wasn't counted."}, "the polar phase's gap, in eV": {"r²SCAN+rVV10": -0.06, "r²SCAN": -0.04, "PBEsol": -0.08, "LDA": -0.11, "HSE06": -0.06, "methods_agree_on_the_sign": "yes", "note": "In the other case a lower cell wasn't counted."}, "the polar phase's last filled and first empty levels, in eV": {"HSE06": [0.09, 0.03]}}, "phases": {"polar orthorhombic (Pca2₁)": {"search": "PET-MAD relaxed 17 starts, of which 17 kept this phase, and r²SCAN+rVV10 refined 1.", "r²SCAN+rVV10": {"a_b_c_A": [5.143, 4.874, 5.082], "angles_deg": [90.6, 90.2, 90.0], "volume_per_cation_site_A3": 31.84, "by_element": {"Al": {"coordination": 5.0, "bond_A": 1.881, "bader_charge_e": 2.59}, "Hf": {"coordination": 6.5, "bond_A": 2.105, "bader_charge_e": 2.72}, "O": {"coordination": 3.2, "bond_A": 2.071, "bader_charge_e": -1.4}}, "mean_anion_shifts_from_fluorite_A": {"tetragonal_along_a": 0.349, "polar_along_c": 0.22, "antipolar_along_c": 0.283}, "mean_stress_in_the_plane_GPa": -8.3, "rms_shift_from_the_pure_phase_A": 0.2}, "r²SCAN": {"a_b_c_A": [5.172, 4.883, 5.097], "angles_deg": [90.6, 90.2, 90.0]}, "PBEsol": {"a_b_c_A": [5.139, 4.877, 5.082], "angles_deg": [90.7, 90.2, 90.0]}, "LDA": {"a_b_c_A": [5.079, 4.838, 5.037], "angles_deg": [90.8, 90.0, 90.0]}, "gap_eV": {"r²SCAN+rVV10": 4.28, "r²SCAN": 4.38, "PBEsol": 3.78, "LDA": 3.7, "HSE06": 5.44}, "lowest_sites_found": [{"what": "anion vacancy", "bonded_sites": ["Al", "Hf", "Hf", "Hf"], "nearest_dopant_A": 2.1, "nearest_vacancy_A": 5.9}, {"what": "anion vacancy", "bonded_sites": ["Al", "Al", "Hf", "Hf"], "nearest_dopant_A": 2.1, "nearest_vacancy_A": 5.9}]}, "monoclinic (P2₁/c)": {"search": "PET-MAD relaxed 18 starts, of which 18 kept this phase, and r²SCAN+rVV10 refined 2.", "r²SCAN+rVV10": {"a_b_c_A": [5.143, 4.874, 5.247], "angles_deg": [98.0, 88.3, 90.0], "volume_per_cation_site_A3": 32.55, "by_element": {"Al": {"coordination": 5.5, "bond_A": 1.913, "bader_charge_e": 2.6}, "Hf": {"coordination": 6.4, "bond_A": 2.102, "bader_charge_e": 2.7}, "O": {"coordination": 3.2, "bond_A": 2.072, "bader_charge_e": -1.39}}, "mean_stress_in_the_plane_GPa": -5.5}, "r²SCAN": {"a_b_c_A": [5.172, 4.883, 5.269], "angles_deg": [98.1, 88.2, 90.0]}, "PBEsol": {"a_b_c_A": [5.139, 4.877, 5.26], "angles_deg": [98.2, 88.4, 90.0]}, "LDA": {"a_b_c_A": [5.079, 4.838, 5.214], "angles_deg": [98.1, 88.5, 90.0]}, "gap_eV": {"r²SCAN+rVV10": 4.49, "r²SCAN": 4.49, "PBEsol": 3.91, "LDA": 3.89, "HSE06": 5.59}, "last_filled_and_first_empty_levels'_shifts_from_the_polar_phase_eV": {"HSE06": [-0.05, 0.1]}, "lowest_sites_found": [{"what": "anion vacancy", "bonded_sites": ["Al", "Al", "Hf", "Hf"], "nearest_dopant_A": 2.2, "nearest_vacancy_A": 2.9}, {"what": "anion vacancy", "bonded_sites": ["Al", "Hf", "Hf"], "nearest_dopant_A": 2.1, "nearest_vacancy_A": 2.9}]}, "antipolar orthorhombic (Pbca)": {"search": "PET-MAD relaxed 19 starts, of which 19 kept this phase, and r²SCAN+rVV10 refined 2.", "r²SCAN+rVV10": {"a_b_c_A": [5.143, 4.874, 5.055], "angles_deg": [90.2, 89.0, 90.0], "volume_per_cation_site_A3": 31.67, "by_element": {"Al": {"coordination": 5.3, "bond_A": 1.929, "bader_charge_e": 2.6}, "Hf": {"coordination": 6.6, "bond_A": 2.113, "bader_charge_e": 2.72}, "O": {"coordination": 3.3, "bond_A": 2.084, "bader_charge_e": -1.39}}, "mean_stress_in_the_plane_GPa": -4.7}, "r²SCAN": {"a_b_c_A": [5.172, 4.883, 5.064], "angles_deg": [90.1, 89.0, 90.0]}, "PBEsol": {"a_b_c_A": [5.139, 4.877, 5.055], "angles_deg": [90.2, 89.0, 90.0]}, "LDA": {"a_b_c_A": [5.079, 4.838, 5.017], "angles_deg": [90.2, 89.1, 90.0]}, "gap_eV": {"r²SCAN+rVV10": 4.37, "r²SCAN": 4.41, "PBEsol": 3.87, "LDA": 3.83, "HSE06": 5.48}, "last_filled_and_first_empty_levels'_shifts_from_the_polar_phase_eV": {"HSE06": [0.03, 0.07]}, "lowest_sites_found": [{"what": "anion vacancy", "bonded_sites": ["Al", "Hf", "Hf"], "nearest_dopant_A": 2.1, "nearest_vacancy_A": 2.8}, {"what": "anion vacancy", "bonded_sites": ["Al", "Al", "Hf", "Hf"], "nearest_dopant_A": 2.2, "nearest_vacancy_A": 2.8}]}, "tetragonal (P4₂/nmc)": {"search": "PET-MAD relaxed 17 starts, of which 17 kept this phase, and r²SCAN+rVV10 refined 2.", "r²SCAN+rVV10": {"a_b_c_A": [5.143, 4.874, 5.222], "angles_deg": [88.5, 90.0, 90.0], "volume_per_cation_site_A3": 32.71, "by_element": {"Al": {"coordination": 4.2, "bond_A": 1.798, "bader_charge_e": 2.58}, "Hf": {"coordination": 6.5, "bond_A": 2.119, "bader_charge_e": 2.73}, "O": {"coordination": 3.0, "bond_A": 2.067, "bader_charge_e": -1.4}}, "mean_stress_in_the_plane_GPa": -2.3, "rms_shift_from_the_pure_phase_A": 0.41, "share_of_Hf_and_Zr_with_eight_bonds_of_those_that_vacancies_allow": 0.33}, "r²SCAN": {"a_b_c_A": [5.172, 4.883, 5.246], "angles_deg": [88.5, 90.1, 90.0]}, "PBEsol": {"a_b_c_A": [5.139, 4.877, 5.208], "angles_deg": [88.3, 90.0, 90.0]}, "LDA": {"a_b_c_A": [5.079, 4.838, 5.156], "angles_deg": [88.3, 89.9, 90.0]}, "gap_eV": {"r²SCAN+rVV10": 4.69, "r²SCAN": 4.71, "PBEsol": 4.15, "LDA": 4.12, "HSE06": 5.88}, "last_filled_and_first_empty_levels'_shifts_from_the_polar_phase_eV": {"HSE06": [-0.13, 0.31]}, "lowest_sites_found": [{"what": "anion vacancy", "bonded_sites": ["Al", "Hf", "Hf", "Hf"], "nearest_dopant_A": 2.1, "nearest_vacancy_A": 5.6}, {"what": "anion vacancy", "bonded_sites": ["Al", "Al", "Hf", "Hf"], "nearest_dopant_A": 2.0, "nearest_vacancy_A": 5.6}]}, "non-polar orthorhombic (Pbcn)": {"search": "PET-MAD relaxed 17 starts, of which 17 kept this phase, and r²SCAN+rVV10 refined 1.", "r²SCAN+rVV10": {"a_b_c_A": [5.143, 4.874, 5.621], "angles_deg": [91.6, 89.9, 90.0], "volume_per_cation_site_A3": 35.21, "by_element": {"Al": {"coordination": 4.9, "bond_A": 1.862, "bader_charge_e": 2.59}, "Hf": {"coordination": 5.7, "bond_A": 2.073, "bader_charge_e": 2.73}, "O": {"coordination": 2.8, "bond_A": 2.041, "bader_charge_e": -1.4}}, "mean_stress_in_the_plane_GPa": -0.8}, "r²SCAN": {"a_b_c_A": [5.172, 4.883, 5.658], "angles_deg": [91.7, 90.0, 90.0]}, "PBEsol": {"a_b_c_A": [5.139, 4.877, 5.633], "angles_deg": [91.6, 90.0, 90.0]}, "gap_eV": {"r²SCAN+rVV10": 4.5, "r²SCAN": 4.65, "PBEsol": 4.13, "HSE06": 5.69}, "last_filled_and_first_empty_levels'_shifts_from_the_polar_phase_eV": {"HSE06": [-0.34, -0.1]}, "lowest_sites_found": [{"what": "anion vacancy", "bonded_sites": ["Al", "Al", "Hf"], "nearest_dopant_A": 2.0, "nearest_vacancy_A": 2.6}, {"what": "anion vacancy", "bonded_sites": ["Al", "Hf", "Hf"], "nearest_dopant_A": 2.2, "nearest_vacancy_A": 2.6}]}, "best-oriented polar": {"search": "PET-MAD relaxed 1 start, of which 0 kept this phase, and r²SCAN+rVV10 refined 1.", "r²SCAN+rVV10": {"a_b_c_A": [5.143, 4.874, 5.279], "angles_deg": [90.4, 90.6, 90.0], "volume_per_cation_site_A3": 33.08, "by_element": {"Al": {"coordination": 5.0, "bond_A": 1.88, "bader_charge_e": 2.59}, "Hf": {"coordination": 6.2, "bond_A": 2.11, "bader_charge_e": 2.72}, "O": {"coordination": 3.1, "bond_A": 2.075, "bader_charge_e": -1.4}}, "mean_stress_in_the_plane_GPa": 0.6}, "PBEsol": {"a_b_c_A": [5.139, 4.877, 5.275], "angles_deg": [90.4, 90.6, 90.0]}, "LDA": {"a_b_c_A": [5.079, 4.838, 5.199], "angles_deg": [90.2, 90.3, 90.0]}, "gap_eV": {"r²SCAN+rVV10": 4.31, "PBEsol": 3.84, "LDA": 3.79, "HSE06": 5.46}, "last_filled_and_first_empty_levels'_shifts_from_the_polar_phase_eV": {"HSE06": [-0.05, -0.03]}}}, "r²SCAN+rVV10_structure_of_the_polar_phase": {"cell_A": [[10.285, 0.0, 0.0], [0.0, 9.747, 0.0], [-0.041, -0.113, 10.163]], "fractional_positions": {"Al": "0.0162 0.9864 0.0270; 0.2111 0.5024 0.2682; 0.5580 0.4845 0.4996; 0.4835 0.7607 0.7631", "Hf": "0.0198 0.0071 0.4965; 0.9825 0.2356 0.2395; 0.9735 0.2412 0.7436; 0.0169 0.5107 0.0037; 0.0113 0.5035 0.4985; 0.9835 0.7394 0.2501; 0.9850 0.7467 0.7523; 0.2369 0.0196 0.2446; 0.2541 0.9826 0.7512; 0.2748 0.2677 0.0255; 0.2671 0.2490 0.5044; 0.2273 0.5050 0.7554; 0.2605 0.7505 0.9974; 0.2605 0.7404 0.4799; 0.5072 0.0159 0.0058; 0.5144 0.0003 0.5003; 0.4898 0.2655 0.2656; 0.4811 0.2446 0.7500; 0.5232 0.5233 0.9797; 0.4793 0.7300 0.2429; 0.7292 0.0070 0.2413; 0.7282 0.0050 0.7510; 0.7676 0.2362 0.9939; 0.7666 0.2286 0.4927; 0.7313 0.5097 0.2402; 0.7323 0.5152 0.7425; 0.7687 0.7482 0.9950; 0.7588 0.7375 0.4983", "O": "0.1288 0.1402 0.1006; 0.1175 0.1479 0.3726; 0.1377 0.1436 0.6465; 0.0739 0.4068 0.1782; 0.1806 0.4093 0.4265; 0.0641 0.4075 0.6751; 0.1748 0.4008 0.9186; 0.1394 0.6430 0.1274; 0.1046 0.6361 0.3727; 0.1473 0.6361 0.6199; 0.1190 0.6484 0.8772; 0.0672 0.9105 0.1811; 0.1837 0.9090 0.4150; 0.0832 0.8989 0.6667; 0.1624 0.9319 0.9252; 0.3879 0.1264 0.1361; 0.3665 0.1135 0.3814; 0.3850 0.0989 0.6314; 0.3433 0.1245 0.8812; 0.3172 0.3668 0.1950; 0.4373 0.3616 0.4405; 0.3228 0.3525 0.6729; 0.4302 0.3537 0.9243; 0.3922 0.6271 0.0864; 0.3386 0.6130 0.3409; 0.3810 0.6152 0.8309; 0.3200 0.8585 0.1595; 0.4292 0.8382 0.4153; 0.3360 0.8133 0.6606; 0.4112 0.8664 0.8964; 0.6345 0.1498 0.1240; 0.6144 0.1382 0.3747; 0.6331 0.1403 0.6249; 0.6079 0.1466 0.8756; 0.5668 0.4147 0.1601; 0.6818 0.3933 0.4103; 0.5716 0.4038 0.6671; 0.6881 0.4127 0.9166; 0.6371 0.6490 0.1156; 0.6033 0.6258 0.3679; 0.6221 0.6288 0.6057; 0.6187 0.6658 0.8570; 0.5618 0.9080 0.1724; 0.6808 0.9042 0.4226; 0.5694 0.8948 0.6764; 0.6768 0.9180 0.9349; 0.8861 0.0920 0.1107; 0.8685 0.0967 0.3652; 0.8825 0.0966 0.6172; 0.8683 0.1070 0.8635; 0.8197 0.3361 0.1718; 0.9316 0.3331 0.4228; 0.8191 0.3405 0.6684; 0.9393 0.3349 0.9272; 0.8834 0.6019 0.1241; 0.8580 0.6018 0.3748; 0.8848 0.6066 0.6253; 0.8703 0.6052 0.8741; 0.8151 0.8351 0.1812; 0.9338 0.8367 0.4335; 0.8172 0.8362 0.6827; 0.9338 0.8492 0.9350"}}, "notes_on_the_results": {"doubts": ["Of two searches for the stress-free polar phase, before any neutral vacancy was added, the less distorted cell was kept, which lay 17% of the way to another phase or variant. The other, at 26%, was 27 meV per formula unit lower in r²SCAN+rVV10.", "The cell that is listed as tetragonal is so only on average. It has distorted with the cell's own period, and only 33% of the Hf and Zr that could have eight bonds keep them. An undistorted tetragonal phase would lie higher.", "In LDA, the Pbcn phase relaxed to a structure nearer to the polar phase. It ended 0.37 Å rms from the pure polar phase, with 4 atoms over 0.7 Å from its sites, and 44% of the way to the Pbcn phase.", "In r²SCAN, the best-oriented polar phase relaxed to a structure nearer to the Pbcn phase. It ended 0.17 Å rms from the pure Pbcn phase, with 0 atoms over 0.7 Å from its sites, and 6% of the way to the monoclinic phase."]}, "run_times": ["one phase's search with PET-MAD, and its r²SCAN+rVV10 relaxations in our DFT code, 5 runs (94 atoms): 1,543 to 2,860 s each on 4 vCPUs (AMD EPYC).", "one phase's search with PET-MAD, and its r²SCAN+rVV10 relaxations in our DFT code, 5 runs (94 atoms): 2,446 to 3,570 s each on 8 vCPUs (AMD EPYC).", "tighter r²SCAN+rVV10 relaxations of the phases in our DFT code, 7 runs (94 atoms): 67 to 219 s each on 8 vCPUs (AMD EPYC 9755, Intel Xeon).", "one phase's r²SCAN+rVV10 relaxations in our DFT code as a clamped film, with starts and steps from PET-MAD, 6 runs (94 atoms): 157 to 423 s each on 8 vCPUs (AMD EPYC 9755, Intel Xeon).", "r²SCAN+rVV10 single points in our DFT code, with a search for lower electronic states and Bader charges (94 atoms): 2,244 s on 8 vCPUs (AMD EPYC 9755).", "the phases, bands and saddle relaxed again in r²SCAN, in our DFT code, with steps from PET-MAD (94 atoms): 2,717 s on 8 vCPUs (AMD EPYC 9755).", "tighter r²SCAN relaxations of the phases in our DFT code (94 atoms): 350 s on 8 vCPUs (AMD EPYC 9755).", "r²SCAN single points in our DFT code, with a search for lower electronic states (94 atoms): 932 s on 8 vCPUs (AMD EPYC 9755).", "the phases, bands and saddle relaxed again in PBEsol, in our DFT code, with steps from PET-MAD (94 atoms): 3,243 s on 8 vCPUs (AMD EPYC 9755).", "tighter PBEsol relaxations of the phases in our DFT code (94 atoms): 284 s on 8 vCPUs (AMD EPYC 9755).", "PBEsol single points in our DFT code, with a search for lower electronic states (94 atoms): 317 s on 8 vCPUs (AMD EPYC 9755).", "the phases, bands and saddle relaxed again in LDA, in our DFT code, with steps from PET-MAD (94 atoms): 1,624 s on 8 vCPUs (AMD EPYC 9755).", "tighter LDA relaxations of the phases in our DFT code (94 atoms): 201 s on 8 vCPUs (AMD EPYC 9755).", "LDA single points in our DFT code, with a search for lower electronic states (94 atoms): 136 s on 8 vCPUs (AMD EPYC 9755).", "HSE06 single points in our DFT code, with a search for lower electronic states (94 atoms): 96 s on one H100."]}